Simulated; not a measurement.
{"formula": "Ba2InO3Br", "space_group": "P4/nmm", "property": "Seebeck coefficient against doping and temperature", "of": {"carriers": "electrons"}, "method": {"name": "Boltzmann equation at a constant relaxation time, on HSE06's bands with spin–orbit coupling, as our own script fitted them to its levels and r²SCAN's", "program": "The DFT code and BoltzTraP2 26.3.1", "known_error": "In our only tests with gaps over 1 eV in r²SCAN, on three oxides and TiCoSb, whose gaps reach 2.2 eV, it fell short of all 14 measured coefficients, typically by a third. Our checks add no k-points between the lines that a note describes, so a value can occasionally be off by several times what they show, above all where many bands cross near an edge, as in a supercell."}, "notes": ["Each mass is that of one parabolic band with as many electrons and the same conductivity or Seebeck coefficient.", "The values without an axis are for grains of all orientations side by side.", "While one sign of carrier conducts, the coefficient depends on how the relaxation time changes with energy, and not on its length. The second set of values has scattering in proportion to the density of states, which in doped crystals missed measurements by more, nearly always falling short, and sometimes had the wrong sign.", "The highest power factor is sought among the dopings of 10¹⁷ to 10²¹ per cm³ that give the coefficient the carriers' own sign, and leave the Fermi level within 0.5 eV of the gap.", "Doping only moves the Fermi level in the static crystal's bands, which is crude at 10²¹ per cm³. Phonon drag and polarons are left out, and whether the crystal can be so doped or so heated isn't calculated.", "The remaining notes are on the crystal's structure and ground state.", "The gap in r²SCAN is typically 20 to 30% too narrow, by our tests."], "caution": "Some of these results are doubtful; see the notes after them.", "values": {"net_doping_per_cm3": [1e+18, 1e+19, 1e+20, 1e+21], "seebeck_coefficient_microvolt_per_K": {"300 K": [-365, -179, -55, null], "600 K": [-459, -266, -108, null], "900 K": [-520, -324, -151, null]}, "seebeck_coefficient_with_scattering_by_density_of_states_microvolt_per_K": {"300 K": [-317, -136, -24, null], "600 K": [-403, -210, -54, null], "900 K": [-455, -260, -90, null]}, "seebeck_coefficient_by_axis_microvolt_per_K": {"a": {"300 K": [-367, -181, -59, null], "600 K": [-465, -271, -114, null], "900 K": [-528, -332, -160, null]}, "c": {"300 K": [-357, -170, -32, null], "600 K": [-435, -240, -64, null], "900 K": [-476, -278, -89, null]}}, "conductivity_over_relaxation_time_1e18_per_ohm_m_s": {"300 K": [0.078, 0.77, 6.8, null], "600 K": [0.073, 0.72, 6.5, null], "900 K": [0.068, 0.68, 6.2, null]}, "conductivity_over_relaxation_time_by_axis_1e18_per_ohm_m_s": {"a": {"300 K": [0.093, 0.93, 8.7, null], "600 K": [0.09, 0.9, 8.5, null], "900 K": [0.087, 0.86, 8.3, null]}, "c": {"300 K": [0.047, 0.45, 3.1, null], "600 K": [0.039, 0.38, 2.6, null], "900 K": [0.031, 0.3, 2.2, null]}}, "fermi_level_above_the_conduction_band_bottom_eV": {"300 K": [-0.04, 0.03, 0.19, null], "600 K": [-0.15, -0.02, 0.18, null], "900 K": [-0.27, -0.09, 0.15, null]}, "conductivity_mass_in_electron_masses": {"300 K": [0.36, 0.37, 0.41, null], "600 K": [0.39, 0.39, 0.43, null], "900 K": [0.41, 0.42, 0.45, null]}, "seebeck_mass_in_electron_masses": {"300 K": [0.37, 0.37, 0.4, null], "600 K": [0.38, 0.39, 0.42, null], "900 K": [0.41, 0.41, 0.44, null]}, "highest_power_factor_over_relaxation_time_1e10_W_per_m_K2_s": {"300 K": 2.6, "600 K": 7.6, "900 K": 15}, "doping_at_that_power_factor_per_cm3": {"300 K": 2e+19, "600 K": 9e+19, "900 K": 2e+20}, "seebeck_coefficient_at_that_power_factor_microvolt_per_K": {"300 K": -132, "600 K": -114, "900 K": -119}, "gap_of_these_bands_eV": 3.26}, "structure": {"origin_choice": 2, "cell": {"a": 4.26, "c": 15.612}, "sites": [["Ba", "2c", 0.25, 0.25, 0.0912], ["Ba", "2c", 0.25, 0.25, 0.3374], ["In", "2c", 0.25, 0.25, 0.7947], ["O", "2c", 0.25, 0.25, 0.9284], ["O", "4f", 0.75, 0.25, 0.2277], ["Br", "2c", 0.25, 0.25, 0.5779]], "relaxed_in": "r²SCAN", "starting_structure": "a calculated one from the Materials Project"}, "ground_state": {"method": "r²SCAN", "program": "dft", "energy_above_hull_meV_per_atom": 0, "magnetic_order": "none"}, "notes_on_the_results": {"notes": ["The bands are r²SCAN's, corrected by a fit to HSE06's own levels at 36 k-points. Near the edges the fit misses a point that is left out of it by about 4 meV, on average.", "The bands have a gap of 3.26 eV, against a gap of 2.53 eV in r²SCAN with spin–orbit coupling.", "The sums count the calculated bands' states within 1.2 eV of the band edges, with BoltzTraP2's limit on the Fermi function's argument (fd._FD_XMAX) set to 60. For the second set, our script finds the mean squared velocity at each energy in bins of 0.005 meV, on up to eight randomly shifted k-meshes.", "BoltzTraP2 interpolated the bands from 342 k-points that symmetry leaves distinct, and misses further points near the edges by about 1 meV. The crystal's lattice planes lie up to 15.6 Å apart, so each k-point near a band edge was put on a line of 16 across the zone, at right angles to those planes. As a check, the sums were repeated with lines of half as many, and with a Fourier series that is smoother from one line to the next, each time with other random shifts. That changes the given tables of Seebeck coefficients and conductivities by 3% or less, with a coefficient's size taken as at least 86 μV/K and at most 500.", "A null Seebeck coefficient at one doping is where the Fermi level would lie over 0.5 eV beyond the gap, which wasn't calculated."]}, "run_times": {"this_property": ["r²SCAN+SOC single point with band energies, 5 runs (14 atoms, 32 k-points): from 7 s (bands at 6 k-points) to 24 s (bands at 75 k-points) on 16 vCPUs, summing to 73 s.", "Gaussian-process model of a hybrid's correction to the bands, 3 runs: 2 to 3 s each on 4 vCPUs (AMD EPYC), summing to 8 s.", "HSE06+SOC single point with band energies, 2 runs (14 atoms, 16 k-points, light settings): 71 s (bands at 18 k-points) and 3.0 min (bands at 12 k-points) on 16 vCPUs.", "r²SCAN+SOC single point with band energies, 2 runs (14 atoms, 32 k-points, bands at 129 k-points): 71 s to 2.1 min each on 16 vCPUs (Intel Xeon).", "BoltzTraP2, band interpolation and Boltzmann transport, 3 runs (14 atoms, 12 bands): from 20 s (183 irreducible k-points) to 28 s (342 irreducible k-points) on 4 vCPUs (AMD EPYC), summing to 69 s.", "Together these used 2.4 vCPU-hours."]}}